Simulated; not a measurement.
{"formula": "Yb4As2O", "space_group": "I4/mmm", "property": "Seebeck coefficient against doping and temperature", "of": {"carriers": "holes"}, "method": {"name": "Boltzmann equation at a constant relaxation time, on r²SCAN's bands with spin–orbit coupling", "program": "The DFT code and BoltzTraP2 26.3.1", "known_error": "In our tests on six undoped semimetals at 300 K, it had the wrong sign in four, and missed the measured coefficients by 9 to 177 μV/K. In later tests with the DFT code on ScAs and WSi₂, whose bands overlap by over 1 eV, it had the right signs, and missed their small coefficients by up to 7 μV/K. In our tests on 18 doped crystals with gaps under 1 eV in r²SCAN, it missed 76 measured coefficients by 24 μV/K in the median, and nine in ten by under 100."}, "notes": ["BoltzTraP2 interpolated the bands from 365 k-points that symmetry leaves distinct, and misses further points near the edges by about 1 meV.", "Each mass is that of one parabolic band with as many holes and the same conductivity or Seebeck coefficient. Those are of the holes alone, and count the undoped crystal's own among them.", "The values without an axis are for grains of all orientations side by side.", "While one sign of carrier conducts, the coefficient depends on how the relaxation time changes with energy, and not on its length. The second set of values has scattering in proportion to the density of states, which in doped crystals missed measurements by more, nearly always falling short, and sometimes had the wrong sign. Among undoped semimetals it had the measured sign in CoSi, NbP, NbAs, TaAs and ScAs, but on r²SCAN's bands not in Fe₂VAl.", "Doping only moves the Fermi level in the static crystal's bands, which is crude at 10²¹ per cm³. Phonon drag and polarons are left out, and whether the crystal can be so doped or so heated isn't calculated.", "The remaining notes are on the crystal's structure and ground state.", "r²SCAN binds trivalent Yb too weakly, by about 0.6 eV for each Yb atom beyond its usual error, and divalent YbCl₂ by 0.4, in our tests against measurement."], "caution": "Some of these results are doubtful; see the notes after them.", "values": {"net_doping_per_cm3": [1e+18, 1e+19, 1e+20, 1e+21], "seebeck_coefficient_microvolt_per_K": {"300 K": [-104, -104, -104, -90], "600 K": [-115, -115, -116, -127], "900 K": [-103, -103, -104, -113]}, "seebeck_coefficient_with_scattering_by_density_of_states_microvolt_per_K": {"300 K": [-122, -122, -127, -156], "600 K": [-98, -99, -101, -118], "900 K": [-71, -72, -73, -83]}, "seebeck_coefficient_by_axis_microvolt_per_K": {"a": {"300 K": [-112, -112, -114, -107], "600 K": [-117, -117, -118, -131], "900 K": [-105, -105, -106, -114]}, "c": {"300 K": [-64, -64, -61, -33], "600 K": [-102, -102, -103, -109], "900 K": [-95, -95, -95, -102]}}, "conductivity_over_relaxation_time_1e18_per_ohm_m_s": {"300 K": [14, 14, 13, 8.4], "600 K": [39, 39, 38, 30], "900 K": [68, 68, 67, 60]}, "conductivity_over_relaxation_time_by_axis_1e18_per_ohm_m_s": {"a": {"300 K": [18, 17, 16, 9.6], "600 K": [50, 49, 48, 39], "900 K": [87, 87, 86, 77]}, "c": {"300 K": [7.3, 7.3, 7.0, 5.8], "600 K": [17, 17, 17, 14], "900 K": [28, 28, 28, 25]}}, "undoped_seebeck_coefficient_microvolt_per_K": {"300 K": -104, "600 K": -115, "900 K": -103}, "undoped_seebeck_coefficient_with_scattering_by_density_of_states_microvolt_per_K": {"300 K": -122, "600 K": -98, "900 K": -71}, "undoped_seebeck_coefficient_by_axis_microvolt_per_K": {"a": {"300 K": -112, "600 K": -117, "900 K": -105}, "c": {"300 K": -64, "600 K": -102, "900 K": -95}}, "undoped_conductivity_over_relaxation_time_1e18_per_ohm_m_s": {"300 K": 14, "600 K": 39, "900 K": 68}, "undoped_conductivity_over_relaxation_time_by_axis_1e18_per_ohm_m_s": {"a": {"300 K": 18, "600 K": 50, "900 K": 87}, "c": {"300 K": 7.3, "600 K": 17, "900 K": 28}}, "undoped_carriers_of_each_sign_per_cm3": {"300 K": 3.4e+20, "600 K": 1.1e+21, "900 K": 2e+21}, "fermi_level_below_the_valence_band_top_eV": {"300 K": [0.03, 0.03, 0.03, 0.07], "600 K": [-0.04, -0.04, -0.04, -0.01], "900 K": [-0.12, -0.12, -0.11, -0.09]}, "conductivity_mass_in_electron_masses": {"300 K": [5.6, 5.6, 6.0, 9.7], "600 K": [36, 36, 37, 40], "900 K": [97, 97, 97, 100]}, "seebeck_mass_in_electron_masses": {"300 K": [2.9, 2.9, 2.9, 3.5], "600 K": [6.7, 6.7, 6.7, 6.8], "900 K": [9.3, 9.3, 9.3, 9.3]}, "overlap_of_these_bands_eV": 0.08}, "structure": {"cell": {"a": 4.504, "c": 15.134}, "sites": [["Yb", "4c", 0, 0.5, 0], ["Yb", "4e", 0, 0, 0.1717], ["As", "4e", 0, 0, 0.3644], ["O", "2a", 0, 0, 0]], "relaxed_in": "r²SCAN", "starting_structure": "a calculated one from the Materials Project"}, "ground_state": {"method": "r²SCAN", "program": "dft", "energy_above_hull_meV_per_atom": 22, "magnetic_order": "none"}, "notes_on_the_results": {"notes": ["The undoped crystal's own electrons and holes change the coefficient by 10 μV/K or more up to 10²¹ per cm³ at 300 K, up to 10²¹ at 600 K and up to 10²¹ at 900 K, and the second set's often at heavier doping and lower temperature too. Those values, of which some even have their sign reversed, hang on the overlap, and on giving electrons and holes the same relaxation time. r²SCAN can close a real gap.", "The holes are so heavy that they may hop rather than move in bands, which the calculation assumes.", "The bands have an overlap of 0.08 eV, against an overlap of 0.13 eV without spin–orbit coupling. A narrow gap or an overlap can change much with the method, and these results with it. r²SCAN puts empty f bands too low and filled ones too high, so these results would be unreliable if the narrow f bands of Yb lay near a band edge, which this calculation doesn't tell.", "Within 0.3 eV of their top, the valence bands have maxima at a point near k = (0.06, 0.06, 0) (4 valleys), at Γ (one valley, 0.07 eV lower), at Γ (one valley, 0.12 eV lower), at Γ (one valley, 0.18 eV lower) and further off at other points. Here k is in the reciprocal axes of the conventional cell. Valleys with a barrier of under 15 meV between them count as one.", "The holes are so heavy that their band is probably the f band of Yb, so these values are unreliable.", "If the real crystal has a gap, even HSE06 may leave it too narrow or closed, since the structure was relaxed without one, which can move the bonds that set it.", "The undoped values hang on the overlap, and the coefficient above all on the assumption that electrons and holes have the same relaxation time.", "No doping that was calculated gives the coefficient the carriers' own sign, so they have no power factor.", "The remaining notes are on the crystal's structure and ground state.", "r²SCAN puts ytterbium's filled 4f states too high, which often closes a gap. In that functional the crystal's electrons nearly fill whole bands, so the real one may well be a semiconductor.", "Spin–orbit coupling takes the ground state's density of states at the Fermi level from 0.14 to 1.02 per eV per atom. So large a change may come from a sharp peak, and is then unreliable."]}, "run_times": {"this_property": ["r²SCAN+SOC single point with band energies, 4 runs (7 atoms, 400 k-points): from 18 s (bands at 30 k-points) to 38 s (bands at 200 k-points) on 16 vCPUs (AMD EPYC), summing to 1.7 min.", "BoltzTraP2, band interpolation and Boltzmann transport (7 atoms, 25 bands, 365 irreducible k-points): 22 s on 4 vCPUs (AMD EPYC).", "BoltzTraP2, band interpolation and search for valleys (7 atoms, 25 bands, 365 irreducible k-points): 22 s on 4 vCPUs (AMD EPYC).", "Together these used 30 vCPU-minutes."]}}